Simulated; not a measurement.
{"formula": "BaLa2Te3", "space_group": "Immm", "property": "band gap", "method": {"name": "HSE06, without phonons or spin–orbit coupling", "program": "dft", "known_error": "In our tests HSE06 closed several narrow gaps, of up to 0.3 eV, and an optical one of 0.75 eV. A zero can also be false where the real crystal has a lower symmetry."}, "notes": ["The calculation keeps the crystal's symmetry, so it could miss a gap that needs orbitals or charges to order, or atoms to pair."], "caution": "The crystal's structure or ground state is in some doubt; see the notes after the results.", "structure": {"cell": {"a": 4.649, "b": 6.634, "c": 14.093}, "sites": [["Ba", "2a", 0, 0, 0], ["La", "4i", 0, 0, 0.3381], ["Te", "2d", 0.5, 0, 0.5], ["Te", "4j", 0.5, 0, 0.1768]], "relaxed_in": "r²SCAN+rVV10", "starting_structure": "a calculated one from the Alexandria database"}, "values": {"band_gap_eV": 0.0, "band_gap_with_spin_orbit_eV": null}, "ground_state": {"method": "r²SCAN+rVV10", "program": "dft", "energy_above_hull_meV_per_atom": 43, "band_gap_eV": 0.0, "band_gap_with_spin_orbit_eV": 0.0, "magnetic_order": "none"}, "notes_on_the_results": {"notes": ["HSE06 with spin–orbit coupling wasn't run, since so plain a metal would have no gap with it either.", "The remaining notes are on the crystal's structure and ground state.", "Another structure of this formula, one from OQMD in space group P-3m1, lies 29 meV per atom below the crystal."]}, "run_times": {"this_property": ["HSE06 single point with band energies (6 atoms, 72 k-points, bands at 6 k-points): 20 s on 16 vCPUs (AMD EPYC)."]}}